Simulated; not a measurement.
{"formula": "Bi4Se3", "space_group": "R-3m", "property": "electron–phonon coupling and superconductivity", "method": {"name": "An attempt at harmonic phonons and their coupling to the electrons by linear response in r²SCAN, without spin–orbit coupling, and then at the isotropic Eliashberg equations, with an assumed μ* of 0.13, the conventional value (arXiv:cond-mat/9604124), which we take at the phonons' root mean square energy", "program": "dft"}, "notes": ["The DFT code relaxed the crystal again in r²SCAN, where its volume is 3.5% larger and its cell's proportions change by 3%. Linear response gave its harmonic phonons and their coupling to the electrons, on a mesh that stands for a supercell 17 Å wide. The electrons' smearing of 0.4 eV, with which the phonons were calculated, can hide a weak charge-density wave. For the sums over the Fermi surface, the phonons and their coupling were interpolated onto a much denser mesh.", "Spin–orbit coupling is left out, which may matter with Bi.", "The second relaxation and the linear response have no dispersion forces."], "caution": "Some of these results are doubtful; see the notes after them.", "structure": {"cell": {"a": 4.269, "c": 40.779}, "sites": [["Bi", "6c", 0, 0, 0.1456], ["Bi", "6c", 0, 0, 0.2879], ["Se", "3a", 0, 0, 0], ["Se", "6c", 0, 0, 0.4156]], "relaxed_in": "r²SCAN+rVV10", "starting_structure": "a measured one from the Crystallography Open Database"}, "values": {"electron_phonon_coupling_lambda": null, "superconducting_temperature_K": null}, "ground_state": {"method": "r²SCAN+rVV10", "program": "dft", "energy_above_hull_meV_per_atom": 5, "magnetic_order": "none"}, "notes_on_the_results": {"notes": ["No value is given. It is a semimetal or a poor metal, with a plasma energy of 0.7 eV in r²SCAN, whose few carriers depend too much on the functional and the mesh.", "λ isn't converged: on half as many points along each axis of the mesh for the Fermi surface, it differs by 65%. The run's numbers follow all the same. They may be far off.", "Coupling: λ = 0.11, with 0.05 states per eV per atom at r²SCAN's Fermi level. The phonons that couple have a logarithmic mean of 7.5 meV and a root mean square of 11.8 meV, so λ⟨ω²⟩ = 15 meV². That product goes inversely as the mass of the atoms that move, so it weighs light atoms most, and compares the strength of scattering only between crystals of like masses. The highest phonon is 20.7 meV.", "Phonons under 13.5 meV give half of λ. By wavevector, the 1% of the zone that couples most strongly gives half. The three lowest of the 21 branches give 23%. By the atoms that move, Bi gives 0.09 and Se gives 0.01.", "Transition: the isotropic Eliashberg equations give none down to 0.1 K with an assumed repulsion of μ* = 0.13, or even 0.10.", "The coupling makes the electrons 1 + λ = 1.11 times as heavy, and with that their heat capacity over the temperature is γ = 0.87 mJ/(mol K²) per formula unit. The bands alone give a plasma energy of E = 0.7 eV and a Fermi speed of v = 0.33 × 10⁶ m/s, in the mean over directions. With no isotropic transition, no gap, penetration depth or coherence length is given.", "With an eighth of the points on the mesh for the Fermi surface, λ comes out 65% higher. That is usually mostly the coarser mesh's own error, and no error bar. The density of states on the mesh for the Fermi surface is 7% above the converged one, so λ is probably about as much too high. The figure that is given for the states at the Fermi level is the converged one, and not the mesh's. The phonons' own mesh wasn't refined. At q = (0, 0, 1.5) and q = (0.5, 0, 0.5) in the reciprocal axes of the cell that is given, where a distortion would double the primitive cell, the phonons are merely interpolated, so an instability there could be missed. The usual correction of the interpolated phonons, from the Fermi surface's mesh, couldn't be had, so they are interpolated plainly, which can put λ a fifth or more off.", "The remaining notes are on the crystal's structure and ground state.", "The ground state's bands, in r²SCAN+rVV10, touch or overlap only slightly, and that functional can close a real gap."], "on_the_method": {"known_error": "In our tests on 39 superconductors it gave 0.3 to 5.5 times the measured transition temperature, and typically 1.3 times, on 20 its λ was typically 1.5 times the value inferred from experiment, and a few metals that hardly superconduct, or don't, got transitions of up to 12 K. Those runs had passed the checks that this one failed."}}, "run_times": {"this_property": ["r²SCAN single point (7 atoms, 64 k-points): 5 s on 4 vCPUs (AMD EPYC).", "r²SCAN relaxation, 2 runs (7 atoms): 14 s (100 k-points, 8 steps) and 16 s (196 k-points, 6 steps) on 4 vCPUs (AMD EPYC).", "r²SCAN relaxation (7 atoms, 432 k-points, 4 steps): 10 s on 16 vCPUs (AMD EPYC).", "r²SCAN DFPT electron–phonon coupling with its ground state, Boltzmann resistivity and Eliashberg equations (7 atoms, 128 k-points, 16-point q-mesh, 3,456-point fine k- and q-mesh): 65 min on 60 vCPUs (Intel Xeon).", "Together these used 65 vCPU-hours."]}}